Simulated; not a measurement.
{"formula": "SrIr2GaSi", "space_group": "P4/nmm", "property": "relaxed structure and formation energy", "method": {"name": "r²SCAN", "program": "our DFT code", "known_error": "On alloys and other crystals with few anions or none in our tests, it missed measured formation enthalpies by 0.05 eV per atom and volumes by 1.5% on average. Its competing phases and elements may have used one too. Put on one zero, their energies agreed within 0.13 meV per atom in nine of ten, but about one magnetic run in fifty ended in another state."}, "notes": ["A learned potential took the relaxation's first steps, and DFT finished it. No distortion of lower symmetry was looked for, except any that an order of spins or orbitals brings, so the crystal may be unstable against one.", "The values with spin–orbit coupling rest on a further run, with no atom moved. All the others leave it out. In our tests on six compounds, our DFT code and VASP differed by 0.01 eV per atom on average in the coupling's effect on the formation energy.", "The hull is built from a list of measured and predicted phases of these elements, in the same method. Most of those were relaxed by a learned potential and then loosely by DFT, which in a few left the potential's cell as it was.", "In our tests the cohesive energies of 22 transition metals missed by 0.4 eV per atom on average, and a compound carries its elements' errors in proportion.", "The states at the Fermi level are averaged over about 0.1 eV.", "A label such as Ir1 counts that element's sites, in the structure's order.", "Our list of phases has no other structure of this formula, so none was compared."], "structure": {"origin_choice": 2, "cell": {"a": 4.204, "c": 10.223}, "sites": [["Sr", "2c", 0.25, 0.25, 0.2497], ["Ir", "2a", 0.75, 0.25, 0], ["Ir", "2c", 0.25, 0.25, 0.6422], ["Ga", "2b", 0.75, 0.25, 0.5], ["Si", "2c", 0.25, 0.25, 0.8804]], "relaxed_in": "r²SCAN", "before_relaxation": {"source": "a calculated one from the Open Quantum Materials Database", "space_group": "P4/nmm", "origin_choice": 2, "cell": {"a": 4.235, "c": 10.247}, "sites": [["Sr", "2c", 0.25, 0.25, 0.2489], ["Ir", "2a", 0.75, 0.25, 0], ["Ir", "2c", 0.25, 0.25, 0.6422], ["Ga", "2b", 0.75, 0.25, 0.5], ["Si", "2c", 0.25, 0.25, 0.8798]]}}, "values": {"formation_energy_eV_per_atom": -0.827, "energy_above_hull_meV_per_atom": 4, "cohesive_energy_eV_per_atom": 5.54, "band_gap_eV": 0.0, "states_at_fermi_level_per_eV_per_atom": 0.34, "unenhanced_sommerfeld_coefficient_mJ_per_K2_per_mol_of_atoms": 0.79, "density_g_per_cm3": 10.48, "volume_Å3_per_atom": 18.06, "magnetic_order": "none", "formation_energy_with_spin_orbit_eV_per_atom": -0.804, "band_gap_with_spin_orbit_eV": 0.0, "states_at_fermi_level_with_spin_orbit_per_eV_per_atom": 0.34, "dimensions_of_bonding": 3, "is_polar": false, "nearest_neighbours_Å": {"Ir–Si": 2.43, "Ir–Ga": 2.56, "Sr–Ir": 3.17}, "neighbours": {"Sr": "8 Ir (4 at 3.17 and 4 at 3.31 Å), 4 Si at 3.26 Å and 4 Ga at 3.31 Å [1 more Si at 3.77 Å]", "Ir1": "4 Si at 2.43 Å, 4 Ir at 2.97 Å and 4 Sr at 3.31 Å", "Ir2": "1 Si at 2.44 Å, 4 Ga at 2.56 Å and 4 Sr at 3.17 Å", "Ga": "4 Ir at 2.56 Å, 4 Ga at 2.97 Å and 4 Sr at 3.31 Å [distorted cuboctahedron]", "Si": "5 Ir (4 at 2.43 and 1 at 2.44 Å) and 4 Sr at 3.26 Å [1 more Sr at 3.77 Å]"}, "shortest_distances_of_other_pairs_Å": {"Si–Si": 3.85}, "lowest_mixture_of_other_formulas": [{"formula": "Sr2Ir4Ga3Si", "space_group": "C2", "share_of_atoms": 0.667, "formation_energy_eV_per_atom": -0.767, "structure_is_from": "our own calculations"}, {"formula": "SrIr2Si2", "space_group": "I4/mmm", "share_of_atoms": 0.333, "formation_energy_eV_per_atom": -0.959, "structure_is_by_analogy": true}], "energy_above_that_mixture_meV_per_atom": 4}, "notes_on_the_results": {"notes": ["The formation energy is relative to fcc Sr (ferromagnetic in r²SCAN, unlike the real metal; the moments lower it by about 8 meV per atom), fcc Ir, α-Ga and diamond Si.", "The relaxed crystal is itself among the listed phases, one from OQMD.", "No lower state came from starting with parallel or opposed spins."]}, "run_times": {"relaxation_and_ground_state": ["The learned potential PET-MAD, first guess at the structure, which DFT may not use (10 atoms): 16 s on 4 vCPUs (Intel Xeon).", "Our DFT code, r²SCAN single point, 9 runs: from 5 s (10 atoms, 216 k-points, light settings) to 54 s (20 atoms, 108 k-points, spin-polarised, light settings) on 4 vCPUs, summing to 3.4 min.", "Our DFT code, r²SCAN single point (10 atoms, 196 k-points, spin-polarised, light settings): 3 s on one H100 GPU.", "Our DFT code, r²SCAN single point, 2 runs: 8 s (10 atoms, 486 k-points) and 17 s (20 atoms, 98 k-points, spin-polarised, light settings) on 16 vCPUs (AMD EPYC).", "Our DFT code, r²SCAN relaxation (10 atoms, 200 k-points, 5 steps): 15 s on 4 vCPUs (Intel Xeon 6975P-C).", "Our DFT code, r²SCAN single point with band energies (10 atoms, 256 k-points, bands at 126 k-points): 16 s on 4 vCPUs (Intel Xeon 6975P-C).", "Our DFT code, r²SCAN single point with density of states (10 atoms, 147 k-points, 1,176-point k-mesh for the density of states): 13 s on 4 vCPUs (AMD EPYC 9R45).", "Our DFT code, r²SCAN+SOC single point with density of states (10 atoms, 147 k-points, 1,176-point k-mesh for the density of states): 18 s on 16 vCPUs (AMD EPYC).", "Together these used 29 vCPU-minutes and 3 s of an H100."]}}